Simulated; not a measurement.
{"formula": "LaSb3O9", "space_group": "Cmcm", "property": "Seebeck coefficient against doping and temperature", "of": {"carriers": "holes"}, "method": {"name": "Boltzmann equation at a constant relaxation time, on HSE06's bands with spin–orbit coupling, as our own script fitted them to its levels and r²SCAN's", "program": "The DFT code and BoltzTraP2 26.3.1", "known_error": "In our only tests with gaps over 1 eV in r²SCAN, on three oxides and TiCoSb, whose gaps reach 2.2 eV, it fell short of all 14 measured coefficients, typically by a third. Our checks add no k-points between the lines that a note describes, so a value can occasionally be off by several times what they show, above all where many bands cross near an edge, as in a supercell."}, "notes": ["Each mass is that of one parabolic band with as many holes and the same conductivity or Seebeck coefficient.", "While one sign of carrier conducts, the coefficient depends on how the relaxation time changes with energy, and not on its length. The second set of values has scattering in proportion to the density of states, which in doped crystals missed measurements by more, nearly always falling short, and sometimes had the wrong sign.", "The highest power factor is sought among the dopings of 10¹⁷ to 10²¹ per cm³ that give the coefficient the carriers' own sign, and leave the Fermi level within 0.5 eV of the gap.", "Doping only moves the Fermi level in the static crystal's bands, which is crude at 10²¹ per cm³. Phonon drag and polarons are left out, and whether the crystal can be so doped or so heated isn't calculated.", "The remaining notes are on the crystal's structure and ground state.", "The gap in r²SCAN is typically 20 to 30% too narrow, by our tests."], "caution": "Some of these results are doubtful; see the notes after them.", "structure": {"cell": {"a": 6.556, "b": 8.894, "c": 11.816}, "sites": [["La", "4c", 0, 0.2552, 0.25], ["Sb", "4a", 0, 0, 0], ["Sb", "8f", 0, 0.3783, 0.5917], ["O", "4c", 0, 0.5607, 0.25], ["O", "8f", 0, 0.1638, 0.6151], ["O", "8f", 0, 0.3961, 0.074], ["O", "16h", 0.196, 0.112, 0.0984]], "relaxed_in": "r²SCAN", "starting_structure": "a measured one from the Crystallography Open Database"}, "values": {"net_doping_per_cm3": [1e+18, 1e+19, 1e+20, 1e+21], "seebeck_coefficient_microvolt_per_K": {"300 K": [638, 440, 243, 64], "600 K": [701, 503, 304, 113], "900 K": [737, 538, 340, 145]}, "seebeck_coefficient_with_scattering_by_density_of_states_microvolt_per_K": {"300 K": [612, 414, 222, 51], "600 K": [679, 481, 283, 90], "900 K": [711, 512, 314, 115]}, "seebeck_coefficient_by_axis_microvolt_per_K": {"a": {"300 K": [635, 437, 241, 64], "600 K": [699, 501, 303, 111], "900 K": [734, 535, 337, 142]}, "b": {"300 K": [643, 444, 247, 65], "600 K": [703, 504, 306, 113], "900 K": [737, 539, 341, 145]}, "c": {"300 K": [593, 395, 201, null], "600 K": [697, 499, 305, null], "900 K": [null, null, null, null]}}, "conductivity_over_relaxation_time_1e18_per_ohm_m_s": {"300 K": [0.013, 0.13, 1.3, 12], "600 K": [0.012, 0.12, 1.2, 11], "900 K": [0.011, 0.11, 1.1, 9.6]}, "conductivity_over_relaxation_time_by_axis_1e18_per_ohm_m_s": {"a": {"300 K": [0.019, 0.19, 1.9, 17], "600 K": [0.017, 0.17, 1.7, 15], "900 K": [0.015, 0.15, 1.5, 13]}, "b": {"300 K": [0.02, 0.2, 2.0, 19], "600 K": [0.019, 0.19, 1.9, 17], "900 K": [0.017, 0.17, 1.7, 15]}, "c": {"300 K": [0.00086, 0.0085, 0.077, null], "600 K": [0.00062, 0.0062, 0.06, null], "900 K": [null, null, null, null]}}, "fermi_level_below_the_valence_band_top_eV": {"300 K": [-0.13, -0.07, 0.0, 0.11], "600 K": [-0.31, -0.19, -0.07, 0.1], "900 K": [-0.51, -0.33, -0.15, 0.07]}, "conductivity_mass_in_electron_masses": {"300 K": [2.1, 2.1, 2.1, 2.3], "600 K": [2.3, 2.3, 2.3, 2.6], "900 K": [2.6, 2.6, 2.6, 3.0]}, "seebeck_mass_in_electron_masses": {"300 K": [3.1, 3.1, 3.0, 2.2], "600 K": [2.5, 2.5, 2.5, 2.1], "900 K": [2.2, 2.2, 2.2, 1.9]}, "highest_power_factor_over_relaxation_time_1e10_W_per_m_K2_s": {"300 K": 9.2, "600 K": 16, "900 K": 21}, "doping_at_that_power_factor_per_cm3": {"300 K": 3e+20, "600 K": 5e+20, "900 K": 7e+20}, "seebeck_coefficient_at_that_power_factor_microvolt_per_K": {"300 K": 167, "600 K": 174, "900 K": 180}, "gap_of_these_bands_eV": 3.52}, "ground_state": {"method": "r²SCAN", "program": "dft", "energy_above_hull_meV_per_atom": 0, "magnetic_order": "none"}, "notes_on_the_results": {"notes": ["The bands are r²SCAN's, corrected by a fit to HSE06's own levels at 37 k-points. Near the edges the fit misses a point that is left out of it by about 2 meV, on average.", "The bands have a gap of 3.52 eV, against a gap of 2.46 eV in r²SCAN with spin–orbit coupling. HSE06 places f bands only roughly, so these results would be unreliable if the narrow f bands of La lay near a band edge, which this calculation doesn't tell.", "Within 0.3 eV of their top, the valence bands have maxima at Γ (one valley) and at the zone-boundary point k = (0, 0, 0.5) (one valley, 0.02 eV lower). Here k is in the reciprocal axes of the conventional cell. Valleys with a barrier of under 15 meV between them count as one. Where two bands cross, the interpolation can make the crossing look like a valley.", "The sums count the calculated bands' states within 1.2 eV of the band edges, with BoltzTraP2's limit on the Fermi function's argument (fd._FD_XMAX) set to 60. For the second set, our script finds the mean squared velocity at each energy in bins of 0.005 meV, on up to eight randomly shifted k-meshes.", "BoltzTraP2 interpolated the bands from 639 k-points that symmetry leaves distinct, and misses further points near the edges by about 1 meV. The crystal's lattice planes lie up to 11.8 Å apart, so each k-point near a band edge was put on a line of 16 across the zone, at right angles to those planes. As a check, the sums were repeated with lines of half as many, and with a Fourier series that is smoother from one line to the next, each time with other random shifts. That changes the given tables of Seebeck coefficients and conductivities by 5% or less, with a coefficient's size taken as at least 86 μV/K and at most 500. Any that it changes by over 5%, or doesn't give, is null, as is an axis's coefficient wherever its conductivity is. So is any mass or power factor that rests on one, or itself changes by over 10%, or whose best doping isn't settled.", "The values without an axis are for grains of all orientations side by side. It can conduct under 5% as well along c as it does at best, so the coefficient there is of little use.", "The remaining notes are on the crystal's structure and ground state.", "The crystal's relaxation began in space group P2_1/m with 26 atoms in the primitive cell, and ended within 0.03 Å of the higher symmetry of space group Cmcm."]}, "run_times": {"this_property": ["r²SCAN+SOC single point with band energies, 9 runs (26 atoms, 24 k-points): from 26 s (bands at 7 k-points) to 2.3 min (bands at 72 k-points) on 16 vCPUs, summing to 12 min.", "r²SCAN+SOC single point with band energies, 4 runs (26 atoms, 24 k-points): from 21 s (bands at 6 k-points) to 55 s (bands at 36 k-points) on 16 vCPUs (AMD EPYC), summing to 2.8 min.", "Gaussian-process model of a hybrid's correction to the bands, 3 runs: 1 to 2 s each on 4 vCPUs (AMD EPYC), summing to 5 s.", "HSE06+SOC single point with band energies, 4 runs (26 atoms, 12 k-points, light settings): from 72 s (bands at 6 k-points) to 95 s (bands at 9 k-points) on 32 vCPUs (AMD EPYC), summing to 5.4 min.", "BoltzTraP2, band interpolation and Boltzmann transport, 3 runs (26 atoms, 17 bands): from 27 s (343 irreducible k-points) to 43 s (639 irreducible k-points) on 4 vCPUs (AMD EPYC), summing to 1.9 min.", "BoltzTraP2, band interpolation and search for valleys (26 atoms, 17 bands, 141 irreducible k-points): 4 s on 4 vCPUs (AMD EPYC).", "Together these used 7.1 vCPU-hours."]}}